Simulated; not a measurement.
{"formula": "RbBiCrCl6", "space_group": "C2", "property": "electric field gradients and quadrupole couplings", "method": {"name": "r²SCAN+U+rVV10 (U = 1 eV on Cr)", "program": "dft", "known_error": "In our tests on 74 crystals, none a known magnet or with a U, 83 quadrupole couplings lay typically 10% from the measured ones, but small ones can be far off, and in four salts with nearly degenerate d orbitals Fe's Mössbauer splittings were mostly 1.6 to 3 times too large."}, "notes": ["The gradients are for atoms at rest. Vzz is the tensor's principal value of largest size. A coupling is the size of eQVzz/h, for the isotope's tabulated quadrupole moment Q (Stone, IAEA, INDC(NDS)-0833, 2021, and for Bi arXiv:2503.19488). A site's number counts its element's sites in the structure's order. The gradients are calculated with harder PAW data than usual, which can change the gradients at elements other than Bi by about a tenth.", "Spin–orbit coupling is left out, which can move the gradients at and beside Bi. In our tests it moved some heavy elements' by next to nothing, and Bi's in Bi₂Se₃ by over half.", "The gradients are those of the magnetic state, whose order, uneven filling of the orbitals or slight distortion can give a site a gradient or an asymmetry that the structure's symmetry forbids. Where it makes a site's atoms differ, the largest is given. An NQR line leaves out the hyperfine field of that order, which would split it.", "The remaining notes are on the crystal's structure and ground state.", "In our tests on five chlorides and bromides, the gap in r²SCAN with a U was up to 1.5 eV too narrow.", "With spin–orbit coupling a gap in r²SCAN+U+rVV10 is usually too narrow, so it needn't be nearer the real one than the gap without.", "r²SCAN+U+rVV10 can choose the wrong magnetic order, or give one to a crystal that really has none."], "caution": "The crystal's structure or ground state is in some doubt; see the notes after the results.", "values": {"sites": {"Rb": {"Vzz_1e21_V_per_m2": -1.33, "asymmetry": 0.24, "isotope": "87Rb", "quadrupole_coupling_size_MHz": 4.31, "highest_NQR_line_MHz": 2.17}, "Bi": {"Vzz_1e21_V_per_m2": 10.9, "asymmetry": 0.38, "Vzz_axis": "towards a neighbouring Cl", "isotope": "209Bi", "quadrupole_coupling_size_MHz": 111, "highest_NQR_line_MHz": 18.3}, "Cr": {"Vzz_1e21_V_per_m2": -6.99, "asymmetry": 0.02, "isotope": "53Cr", "quadrupole_coupling_size_MHz": 25.3, "highest_NQR_line_MHz": 12.7}, "Cl1": {"Vzz_1e21_V_per_m2": -7.48, "asymmetry": 0.5, "isotope": "35Cl", "quadrupole_coupling_size_MHz": 14.8, "highest_NQR_line_MHz": 7.69}, "Cl2": {"Vzz_1e21_V_per_m2": -9.4, "asymmetry": 0.63, "isotope": "35Cl", "quadrupole_coupling_size_MHz": 18.6, "highest_NQR_line_MHz": 9.88}, "Cl3": {"Vzz_1e21_V_per_m2": 9.65, "asymmetry": 0.39, "isotope": "35Cl", "quadrupole_coupling_size_MHz": 19.1, "highest_NQR_line_MHz": 9.76}}}, "structure": {"cell": {"a": 6.974, "b": 11.622, "c": 6.962, "beta": 92.7}, "sites": [["Rb", "2a", 0, 0, 0], ["Bi", "2b", 0, 0.3382, 0.5], ["Cr", "2b", 0, 0.6759, 0.5], ["Cl", "4c", 0.1258, 0.5294, 0.7141], ["Cl", "4c", 0.169, 0.8205, 0.6951], ["Cl", "4c", 0.1878, 0.1971, 0.738]], "relaxed_in": "r²SCAN+U+rVV10 (U = 1 eV on Cr)", "starting_structure": "a calculated one from the Alexandria database"}, "ground_state": {"method": "r²SCAN+U+rVV10", "program": "dft", "energy_above_hull_meV_per_atom": 51, "magnetic_order": "ferromagnetic", "kind_of_order_is_decided_in_this_method": false}, "notes_on_the_results": {"notes": ["By Löwdin's projections, Bi's p orbital along the axis of Vzz holds 0.59 electrons, and the two across it 0.61 each on average. These counts move charge from anions to cations, so they compare only between sites with like neighbours, and to about 0.03 electron. In our tests an imbalance of under 0.2 electron followed the gradient poorly.", "The remaining notes are on the crystal's structure and ground state.", "The magnetic order is undecided, since the lowest states are too close to rank with confidence.", "The gap depends on the order: in r²SCAN+U+rVV10 and on the same k-points, another state, with opposed spins and no net moment, has a gap that is 0.11 eV wider.", "The electrons with a U may settle in several states, and this is the lowest that a search found in this cell."]}, "run_times": {"this_property": ["r²SCAN+U+rVV10 single point with electric field gradients (9 atoms, 180 k-points, spin-polarised, 800 eV cutoff): 1.7 min on 16 vCPUs (Intel Xeon).", "r²SCAN+U+rVV10 single point (9 atoms, 180 k-points, spin-polarised): 44 s on 16 vCPUs (Intel Xeon).", "Together these used 39 vCPU-minutes."]}}